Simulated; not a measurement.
{"formula": "KAuS5", "space_group": "Ibam", "property": "point defect", "of": {"defect": "As on S's site", "site": ["S", "16k", 0.2086, 0.1795, 0.1072]}, "method": {"name": "r²SCAN supercell at one k-point, searched from several starting structures in PBEsol, corrected for its size, and set against HSE06's band edges", "program": "VASP 6.6.1, with our DFT code for the band edges and the permittivity, and pydefect 0.10.1 for the correction", "known_error": "Twenty-four acceptors' levels were 0.26 eV from measured ones on average, and mostly too deep; formation energies were 0.5 eV off for Schottky and Frenkel pairs, nearly all in halides, and a like calculation of neutral oxygen vacancies was 0.8 eV off."}, "notes": ["The remaining notes are on the crystal's structure and ground state.", "The gap in r²SCAN is typically 20 to 30% too narrow, by our tests."], "caution": "Some of these results are doubtful; see the notes after them.", "structure": {"cell": {"a": 8.463, "b": 10.869, "c": 15.601}, "sites": [["K", "4a", 0, 0, 0.25], ["K", "4d", 0.5, 0, 0], ["Au", "8g", 0, 0.3633, 0.25], ["S", "8j", 0.0669, 0.161, 0], ["S", "16k", 0.2006, 0.3608, 0.1493], ["S", "16k", 0.2086, 0.1795, 0.1072]], "relaxed_in": "r²SCAN", "starting_structure": "a measured one from the Crystallography Open Database"}, "values": {"host_band_gap_eV": 2.62, "stable_charges": [1, 0, -1], "transition_levels": [{"charges": "+1/0", "above_valence_band_eV": 0.78, "below_conduction_band_eV": 1.84}, {"charges": "0/-1", "above_valence_band_eV": 1.64, "below_conduction_band_eV": 0.97}], "formation_energy_with_fermi_level_at_valence_band_top_eV": {"+1": 0.39, "0": 1.17, "-1": 2.81}, "formation_energy_with_fermi_level_in_mid_gap_eV": 1.17, "growth_for_these_energies": {"favours_the_defect": "most", "chemical_potentials_from_elements_at_0_K_eV": {"As": -0.65, "S": 0.0}, "in_equilibrium_with": ["elemental S", "solid AuS from our own calculations", "solid K₂AuAsS₄ from the Materials Project"]}, "unpaired_electrons": {"+1": 0, "0": 1, "-1": 0}, "capture_of_a_carrier": {"charge_before": -1, "captures": "hole", "zero_phonon_line_eV": 1.64, "relaxation_energy_eV": 0.25, "mean_phonon_energy_meV": 26, "huang_rhys_factor": 9.5, "classical_barrier_to_nonradiative_capture_eV": 1.93, "emission_peak_if_radiative_eV": 1.39, "emission_width_at_300_K_eV": 0.28}}, "ground_state": {"method": "r²SCAN", "program": "our DFT code", "energy_above_hull_meV_per_atom": 0, "magnetic_order": "none"}, "notes_on_the_results": {"notes": ["Charges from +1 to −1 were calculated, in a supercell of 56 atoms whose images lie 10.4 Å apart. There, at one mean-value k-point, away from Γ, VASP relaxed eleven defect structures with PBEsol, and then, with r²SCAN, the best at each charge that the defect held. A relaxation stops, often at its first step in the second functional, once it is predicted to gain under 4 meV more in the first or 8 meV in the second, and that gain is counted. One that runs out of steps may have up to 50 meV left. The size correction (after Kumagai and Oba) uses a static permittivity of 5.6 to 8.1 by axis. Of three sites it is on the one that is lowest at a charge of −1, by 0.09 and 0.65 eV in PBEsol. Its other charges were started only there, and on another site its levels may differ.", "Aligned by the mean electrostatic potential, HSE06's valence-band top lies 0.36 eV below r²SCAN's, and its conduction-band bottom 0.26 eV above r²SCAN's, whose gap is 2.00 eV with the supercell's settings. These values leave out spin–orbit coupling, which narrows the ground state's gap by 0.06 eV. Unless it is said below, a deep level stays put while those edges move, so its depth changes by that edge's shift.", "At a charge of −1, it has 2 S at 2.22 to 2.28 Å, where S had 2 S at 2.07 Å. At a charge of 0, with one unpaired electron and 57% of the atoms' spin on one As, it has 2 S at 2.21 to 2.30 Å, where S had 2 S at 2.07 Å. At a charge of +1, it has 2 S at 2.16 to 2.27 Å, where S had 2 S at 2.07 Å, and lies 0.5 Å off the site, and one S atom has moved 0.8 Å off its site.", "At a charge of −1 the defect can capture a hole from the valence-band top, which frees 1.64 eV. The atoms then move, by 4.4 amu^½ Å in mass-weighted distance, and give 0.25 eV to phonons, so the emission peaks at 1.39 eV. Of that relaxation, 0.10 eV is the correction for the cell's size, mostly for the ions' polarisation beyond it. The motion and its forces are only those within the cell. By the forces that set off that motion, the phonons' mean energy is 26 meV, and so the Huang–Rhys factor is 9.5. That makes the band 0.19 eV wide at half its height in the cold, and 0.28 eV at 300 K. The two states' parabolas cross 1.9 eV up, which is the classical barrier to capture without light. Any error in HSE06's gap passes into these energies. Stiff modes rule the phonons' mean energy, so the Huang–Rhys factor is a lower bound. In our tests in GaN, this method's emission peaks were 0.15 to 0.9 eV too low.", "Only the nearest neighbours are listed, so longer bonds may be left out. HSE06 often makes so wide a gap too narrow, by a few tenths of an eV or, in the widest, by over 2 eV, so levels may lie further from one edge or both than is given, and one just inside the true gap may be missed. The edges' error also passes into the formation energies of charged states, and of those with a shallow or localised carrier."]}, "run_times": {"this_property": ["Our DFT code, r²SCAN single point (28 atoms, 16 k-points): 8 s on 4 vCPUs (AMD EPYC).", "Our DFT code, HSE06 single point (28 atoms, 16 k-points): 84 s on 32 vCPUs (Intel Xeon).", "Our DFT code, r²SCAN single point with band energies (28 atoms, 36 k-points, bands at 4 k-points): 13 s on 16 vCPUs (Intel Xeon).", "Our DFT code, r²SCAN DFPT Γ-point phonons, permittivity and Born charges with their ground state (28 atoms, 24 k-points, further k-points of its own for the field's response): 2.3 min on 16 vCPUs (AMD EPYC).", "pydefect, finite-size charge corrections, 11 runs: 2 to 3 s each on 4 vCPUs, summing to 27 s.", "Its runs, timed or not, include those on the perfect crystal, and any on an element, but not those behind its hull of competing phases."]}}